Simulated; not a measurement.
{"formula": "Fe3Rh12Al", "space_group": "P4/mmm", "property": "relaxed structure and formation energy", "method": {"name": "r²SCAN", "program": "dft", "known_error": "On magnetic metals in our tests, it missed measured formation enthalpies by 0.08 eV per atom and volumes by 2% on average. Its competing phases and elements may have used any of our builds. Put on one zero, their energies agreed within 0.13 meV per atom in nine of ten, but about one magnetic run in fifty ended in another state."}, "notes": ["A learned potential took the relaxation's first steps, and DFT finished it. No distortion of lower symmetry was looked for, except any that an order of spins or orbitals brings, so the crystal may be unstable against one.", "The hull is built from a list of measured and predicted phases of these elements, in the same method. Most of those were relaxed by a learned potential and then loosely by DFT, which in a few left the potential's cell as it was.", "In our tests the cohesive energies of 22 transition metals missed by 0.4 eV per atom on average, and a compound carries its elements' errors in proportion.", "The states at the Fermi level are averaged over about 0.1 eV.", "A label such as Fe1 counts that element's sites, in the structure's order.", "The formation energy is relative to ferromagnetic bcc Fe, fcc Rh and fcc Al.", "Our list of phases has no other structure of this formula, so none was compared.", "r²SCAN puts the magnetic metals Cr, Fe and Co too low in energy beside many of their compounds, so one that has been made can seem unstable, most of all where that element is among its competing phases. In our tests, the formation energies of CoSb, Co₂P, Zr₂Co, HfCo₂, FeGe, FeSi and Cr₃Si lay about 0.1 to 0.2 eV per atom above measured ones, but those of Pt's alloys with Cr or Fe (CrPt₃, FePt, FePt₃ and Fe₃Pt) lay about as far below.", "r²SCAN can give a metal moments that are too large, or that the real one lacks, and can choose the wrong order."], "caution": "Some of these results are doubtful; see the notes after them.", "structure": {"cell": {"a": 3.784, "c": 15.106}, "sites": [["Fe", "1a", 0, 0, 0], ["Fe", "2g", 0, 0, 0.2506], ["Rh", "1c", 0.5, 0.5, 0], ["Rh", "1d", 0.5, 0.5, 0.5], ["Rh", "2h", 0.5, 0.5, 0.249], ["Rh", "4i", 0, 0.5, 0.1247], ["Rh", "4i", 0, 0.5, 0.3736], ["Al", "1b", 0, 0, 0.5]], "relaxed_in": "r²SCAN", "before_relaxation": {"source": "a calculated one from the Alexandria database", "space_group": "P4/mmm", "cell": {"a": 3.815, "c": 15.187}, "sites": [["Fe", "1a", 0, 0, 0], ["Fe", "2g", 0, 0, 0.2507], ["Rh", "1c", 0.5, 0.5, 0], ["Rh", "1d", 0.5, 0.5, 0.5], ["Rh", "2h", 0.5, 0.5, 0.2486], ["Rh", "4i", 0, 0.5, 0.1246], ["Rh", "4i", 0, 0.5, 0.3729], ["Al", "1b", 0, 0, 0.5]]}}, "values": {"formation_energy_eV_per_atom": -0.199, "energy_above_hull_meV_per_atom": 44, "cohesive_energy_eV_per_atom": 5.38, "band_gap_eV": 0.0, "states_at_fermi_level_per_eV_per_atom": 0.87, "unenhanced_sommerfeld_coefficient_mJ_per_K2_per_mol_of_atoms": 2.04, "density_g_per_cm3": 10.98, "volume_Å3_per_atom": 13.52, "magnetic_order": "ferrimagnetic", "kind_of_order_is_decided_in_this_method": false, "net_moment_μB_per_formula_unit": 4.23, "dimensions_of_bonding": 3, "is_polar": false, "nearest_neighbours_Å": {"Fe–Rh": 2.65, "Rh–Rh": 2.67, "Rh–Al": 2.68}, "neighbours": {"Fe1 and Fe2": "12 Rh at 2.65 to 2.68 Å [cuboctahedron]", "Rh1, Rh3 and Rh4": "8 Rh at 2.67 to 2.68 Å and 4 Fe at 2.67 to 2.68 Å [cuboctahedron]", "Rh2": "4 Al at 2.68 Å and 8 Rh at 2.69 Å [cuboctahedron]", "Rh5": "2 Fe at 2.65 Å, 8 Rh (2 at 2.67, 4 at 2.68 and 2 at 2.69 Å) and 2 Al at 2.69 Å [cuboctahedron]", "Al": "12 Rh (4 at 2.68 and 8 at 2.69 Å) [cuboctahedron]"}, "shortest_distances_of_other_pairs_Å": {"Fe–Al": 3.77, "Fe–Fe": 3.78, "Al–Al": 3.78}, "lowest_mixture_of_other_formulas": [{"formula": "FeRh7", "space_group": "Fm-3m", "share_of_atoms": 0.667, "formation_energy_eV_per_atom": -0.065, "structure_is_from": "Alexandria"}, {"formula": "Rh2FeAl", "space_group": "Fm-3m", "share_of_atoms": 0.25, "formation_energy_eV_per_atom": -0.721, "structure_is_from": "the Materials Project"}, {"formula": "FeRh", "space_group": "Pm-3m", "share_of_atoms": 0.083, "formation_energy_eV_per_atom": -0.235, "structure_is_from": "the Materials Project"}], "energy_above_that_mixture_meV_per_atom": 44}, "notes_on_the_results": {"notes": ["The magnetic order is undecided, since the lowest states are too close to rank with confidence.", "In its magnetic order, a distortion shifts atoms by up to 0.01 Å, which is averaged out in the structure that is given."]}, "run_times": {"relaxation_and_ground_state": ["The learned potential PET-OMat, first guess at the structure, which DFT may not use (16 atoms): 6 s on 4 vCPUs (AMD EPYC).", "r²SCAN single point, 2 runs (16 atoms): 14 s (50 k-points, spin-polarised) and 15 s (256 k-points, light settings) on 4 vCPUs (Intel Xeon).", "r²SCAN single point, 21 runs (spin-polarised): from 14 s (16 atoms, 256 k-points, light settings) to 2.2 min (32 atoms, 648 k-points) on 16 vCPUs, summing to 14 min.", "r²SCAN relaxation, 8 runs (spin-polarised): from 30 s (16 atoms, 196 k-points, 5 steps) to 3.2 min (32 atoms, 648 k-points, 4 steps) on 16 vCPUs, summing to 11 min.", "r²SCAN single point with band energies (16 atoms, 1,296 k-points, bands at 111 k-points, spin-polarised): 2.4 min on 16 vCPUs (Intel Xeon).", "Together these used 7.4 vCPU-hours."]}}